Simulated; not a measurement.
{"formula": "SrAg2GeSe4", "space_group": "Pmn2_1", "property": "electric field gradients and quadrupole couplings", "method": {"name": "r²SCAN+rVV10", "program": "dft", "known_error": "In our tests on 74 crystals, 83 quadrupole couplings of various elements lay typically 10% from the measured ones, and within 25% four times in five, though small ones can be far off."}, "notes": ["The gradients are for atoms at rest. Vzz is the tensor's principal value of largest size. A coupling is the size of eQVzz/h, for the isotope's tabulated quadrupole moment Q (Stone, IAEA, INDC(NDS)-0833, 2021). A site's number counts its element's sites in the structure's order.", "The remaining notes are on the crystal's structure and ground state.", "r²SCAN+rVV10 puts Cu's and Ag's filled d levels too high, so such a compound's gap is typically 0.6 to 1.1 eV too narrow, and can close."], "caution": "The crystal's structure or ground state is in some doubt; see the notes after the results.", "values": {"sites": {"Ag": {"Vzz_1e21_V_per_m2": -4.62, "asymmetry": 0.72}, "Sr": {"Vzz_1e21_V_per_m2": -4.94, "asymmetry": 0.11, "isotope": "87Sr", "quadrupole_coupling_size_MHz": 36.4, "highest_NQR_line_MHz": 6.06}, "Ge": {"Vzz_1e21_V_per_m2": 1.55, "asymmetry": 0.42, "Vzz_axis": "at 58° to its shortest bond (to Se)", "isotope": "73Ge", "quadrupole_coupling_size_MHz": 7.34, "highest_NQR_line_MHz": 1.21}, "Se1": {"Vzz_1e21_V_per_m2": 25.4, "asymmetry": 0.56}, "Se2": {"Vzz_1e21_V_per_m2": 26.6, "asymmetry": 0.58}, "Se3": {"Vzz_1e21_V_per_m2": 31.4, "asymmetry": 0.41}}}, "structure": {"cell": {"a": 9.808, "b": 6.623, "c": 6.626}, "sites": [["Ag", "4b", 0.2506, 0.2217, 0], ["Sr", "2a", 0, 0.2536, 0.4555], ["Ge", "2a", 0, 0.6868, 1.0099], ["Se", "2a", 0, 0.3407, 0.9294], ["Se", "2a", 0, 0.7247, 0.3659], ["Se", "4b", 0.1992, 0.8352, 0.8856]], "relaxed_in": "r²SCAN+rVV10", "starting_structure": "a calculated one from the Alexandria database"}, "ground_state": {"method": "r²SCAN+rVV10", "program": "dft", "energy_above_hull_meV_per_atom": 62, "magnetic_order": "none"}, "notes_on_the_results": {"notes": ["By Löwdin's projections, Ge's p orbital along the axis of Vzz holds 0.74 electrons, and the two across it 0.76 each on average. These counts move charge from anions to cations, so they compare only between sites with like neighbours, and to about 0.03 electron. In our tests an imbalance of under 0.2 electron followed the gradient poorly.", "The remaining notes are on the crystal's structure and ground state.", "The crystal's relaxation moved far from the starting structure.", "The crystal lies 62 meV per atom above another structure of this formula, one from OQMD in space group I222."]}, "run_times": {"this_property": ["r²SCAN+rVV10 single point with electric field gradients (16 atoms, 96 k-points): 16 s on 16 vCPUs (AMD EPYC).", "r²SCAN+rVV10 single point (16 atoms, 96 k-points): 32 s on 16 vCPUs (AMD EPYC).", "Together these used 13 vCPU-minutes."]}}